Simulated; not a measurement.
{"material": "amorphous SiO₂/largely crystalline HfO₂ with an oxide layer of 75% Al and 25% Li", "family": "dipole layers between amorphous silica and largely crystalline hafnia", "design": {"dopant": "Al", "codopant": "Li", "share": 25}, "added_cations_1e14_per_cm2": {"Al": 5.44, "Li": 1.81}, "method": "Learned potentials made this structure. NEP89 quenched the two films, and PET-MAD relaxed them, and then, with every mass set to 25 u, melted the middle of the stack at 5000 K, held it at 3200 K for 4.5 ps, cooled it to 1400 K in 9 ps and then to 100 K, and relaxed it. r²SCAN at 500 eV (PAW, Γ point, dipole correction) then relaxed it for up to 12 steps, towards 0.12 eV/Å. Atoms tagged 0 stayed where the potentials put them, and those tagged 2 moved as one body. The undoped stacks' and crystalline oxides' values were calculated beforehand in the DFT code, with the same PAW files. A threshold shift is the vacuum step of a blank, which is the same stack with a layer of HfO₂, less this stack's.", "check_against_measurements": "This method missed its check: for six elements, differences between mean shifts were 0.32 V off, where 0.25 was allowed and predicting no change gives 0.44. That supports a large change's direction, and not its size. The other quantities are unchecked. Measured with Al alone, in other stacks: +40 mV for each 10¹⁴/cm² (Suarez-Segovia et al., IEEE Electron Device Letters), and +0.12 V for 0.56 nm of its oxide (Zheng et al., IEEE Transactions on Electron Devices, 2022). No measured shift was compared for Li.", "limits": "There is no silicon channel, gate metal or fixed charge, and the layer was put at the interface by hand. The potentials have no explicit long-range electrostatics. PET-MAD's energies favour large dipoles more than r²SCAN's do, so it probably exaggerates differences between layers. The slab's free faces can set its gap. The melt's height is fixed by an assumed volume for each oxide, which the added thickness mostly repeats.", "note": "This is one small glass. Its step scatters from glass to glass by 0.6 to 1.2 V, depending on the layer, so only the mean of many is a prediction. A state's shares are as the DFT code divides it among the atoms, and another division would give other shares.", "zero_of_the_shifts": "The blank only adds HfO₂ to HfO₂, which should shift nothing, yet its vacuum step lies 0.26 ± 0.05 V from that of the stack with no layer, for an unknown cause. So the zero of these shifts is unsure by about that much, and those from the blank were mostly more negative than the measured ones.", "threshold_shift_of_all_cells_V": {"mean": -0.305, "standard_error": 0.081, "cells": 128, "mean_from_the_stack_with_no_layer": -0.041}, "r2SCAN": {"vacuum_step_hafnia_less_silica_eV": -1.921, "slab_gap_eV": 4.043, "highest_filled_state_shares": {"O": 0.94, "Si": 0.01, "Hf": 0.04, "Al": 0.0, "Li": 0.01}, "lowest_empty_state_shares": {"O": 0.39, "Si": 0.0, "Hf": 0.6, "Al": 0.0, "Li": 0.0}, "threshold_shift_V": 0.645, "largest_force_left_eV_per_angstrom": 0.069, "dopants": {"Al": {"effective_coordination_number": 3.87, "oxygen_bond_angstrom": 1.766, "share_of_its_oxygens_on_Si": 0.48, "share_of_its_oxygens_on_Hf": 0.52}, "Li": {"effective_coordination_number": 2.56, "oxygen_bond_angstrom": 1.962, "share_of_its_oxygens_on_Si": 0.67, "share_of_its_oxygens_on_Hf": 0.5}}, "Si_O_Si_bridges": 40, "oxygens_on_one_Si": 16, "O_O_bonds": 0}, "structure_from_the_learned_potentials": {"cell_angstrom": [10.5, 10.5, 28.0], "elements": "O O O O O O Si O Si Si Si O O O O O Si Si Si O O O O O O Si Si Si O O O Si O O O O Si O O O O Si O O O O Si Si O O Si Si O O Si O O O O O Si Si Si Si O O O Si O O O Si O O Hf O O Hf Hf Hf O O O Hf O O O O Hf O O O Hf O O Hf O O O O Hf O Hf O O Hf O O O O O O Hf Hf Hf O Hf Hf O O O Hf Hf O Hf O O O Hf O Hf O O O O O O O O Hf Hf O O Hf O Al O Al Li Li Al Al O O O Al O O Al O O O", "tags": "010001100100101110101101100111011110100001101111011100001100000110101010222211121121122122122121222111221222211122111111122211121211212121222211111111111111111111", "positions_angstrom": [[2.609, 7.785, 8.141], [5.231, 4.637, 12.258], [5.663, 5.964, 8.357], [4.306, 8.141, 6.192], [8.296, 1.01, 6.029], [5.665, 7.052, 11.151], [9.678, 1.732, 11.405], [8.242, 5.737, 7.352], [5.286, 4.387, 8.291], [5.299, 4.721, 15.171], [10.488, 8.053, 6.306], [6.395, 3.799, 7.282], [3.393, 2.418, 12.278], [2.153, 3.563, 5.572], [5.152, 3.863, 9.776], [1.387, 9.696, 9.202], [0.015, 3.305, 13.959], [8.825, 5.439, 5.866], [1.296, 8.106, 8.957], [3.838, 4.085, 7.629], [4.462, 1.074, 10.13], [1.478, 3.906, 13.866], [0.274, 1.742, 5.862], [7.367, 5.04, 10.782], [6.677, 0.027, 10.351], [6.728, 1.001, 6.359], [0.624, 3.317, 6.106], [3.568, 9.029, 13.289], [7.784, 7.168, 9.561], [9.695, 2.8, 10.127], [6.477, 1.127, 7.987], [5.586, 0.342, 9.148], [8.375, 1.015, 12.115], [0.416, 6.045, 12.258], [3.459, 10.189, 12.13], [6.797, 8.0, 7.376], [0.544, 3.287, 9.245], [1.538, 8.068, 5.788], [9.853, 0.628, 8.057], [2.889, 5.972, 6.117], [6.051, 10.086, 5.935], [1.428, 5.778, 11.066], [1.388, 1.875, 9.23], [4.785, 4.361, 5.212], [10.207, 2.451, 15.304], [10.468, 2.309, 12.65], [4.1, 1.112, 11.746], [0.486, 0.512, 9.259], [9.567, 6.902, 5.568], [8.067, 7.044, 12.303], [6.894, 1.105, 11.55], [7.213, 6.661, 11.003], [9.976, 4.324, 5.537], [4.895, 9.647, 8.257], [7.15, 6.618, 8.169], [6.222, 2.207, 5.375], [5.629, 1.083, 12.665], [1.387, 7.205, 10.279], [7.487, 4.775, 5.103], [0.604, 3.731, 7.661], [3.409, 4.463, 6.095], [5.507, 8.925, 6.938], [6.265, 3.812, 5.661], [6.129, 4.064, 11.058], [3.528, 7.552, 12.713], [0.049, 7.833, 7.958], [2.177, 9.267, 14.149], [2.859, 7.511, 6.557], [6.274, 3.492, 14.787], [9.984, 9.557, 5.957], [10.362, 0.397, 10.76], [9.77, 0.587, 6.45], [8.844, 3.624, 20.883], [1.851, 8.875, 20.89], [7.094, 10.289, 21.368], [3.594, 1.229, 22.897], [4.212, 1.549, 15.341], [5.645, 8.037, 15.648], [1.783, 3.742, 18.724], [5.346, 2.376, 22.471], [3.889, 4.674, 14.434], [0.368, 2.479, 18.098], [3.6, 8.92, 22.848], [7.269, 0.333, 17.068], [7.013, 0.982, 15.295], [1.847, 6.154, 21.08], [7.097, 6.48, 22.892], [0.024, 4.812, 19.278], [7.096, 5.039, 21.367], [1.847, 3.626, 20.886], [3.324, 7.642, 18.846], [5.349, 3.622, 20.884], [3.596, 10.288, 21.372], [1.786, 5.312, 17.394], [8.846, 8.873, 20.886], [3.926, 0.92, 17.139], [0.098, 6.48, 22.894], [5.345, 0.902, 21.082], [7.096, 1.23, 22.893], [5.557, 7.24, 17.644], [9.515, 6.471, 13.499], [1.075, 4.578, 10.034], [8.845, 2.377, 22.468], [3.598, 3.671, 22.842], [2.394, 10.083, 16.966], [1.848, 7.624, 22.472], [1.847, 0.903, 21.082], [0.096, 1.231, 22.895], [3.598, 6.478, 22.893], [3.304, 2.516, 18.228], [7.415, 8.917, 15.878], [3.685, 4.849, 19.219], [0.096, 10.29, 21.371], [3.597, 5.039, 21.366], [10.339, 6.261, 17.515], [0.889, 8.137, 16.773], [5.266, 3.527, 18.642], [3.679, 6.214, 17.519], [4.968, 4.614, 16.867], [0.036, 10.006, 19.27], [0.369, 7.471, 19.188], [5.347, 7.626, 22.468], [1.846, 2.376, 22.47], [0.096, 8.921, 22.846], [5.232, 8.829, 18.819], [3.629, 10.155, 19.233], [7.03, 4.386, 19.183], [8.846, 0.9, 21.08], [1.76, 8.979, 18.729], [5.345, 8.874, 20.883], [9.386, 8.621, 15.832], [7.047, 9.827, 19.114], [5.347, 6.151, 21.078], [5.759, 1.746, 17.913], [7.094, 8.922, 22.843], [8.379, 2.019, 17.633], [7.096, 3.673, 22.844], [3.517, 7.54, 15.993], [0.093, 3.672, 22.841], [0.096, 5.04, 21.368], [8.847, 7.626, 22.471], [8.847, 6.152, 21.08], [5.282, 9.827, 17.033], [8.871, 3.602, 18.726], [2.863, 5.283, 11.709], [5.735, 1.808, 14.527], [6.82, 2.63, 11.11], [9.963, 1.657, 16.801], [8.267, 4.017, 15.44], [0.607, 9.526, 13.014], [3.016, 3.954, 13.081], [9.427, 8.578, 19.198], [9.012, 4.758, 17.198], [9.331, 4.437, 13.89], [4.874, 9.195, 14.227], [2.241, 8.744, 15.797], [9.444, 10.484, 16.654], [9.858, 8.513, 13.92], [4.408, 6.242, 12.024], [9.7, 6.587, 15.563], [6.003, 6.183, 14.988], [8.862, 7.765, 17.776]]}, "structure_after_r2SCAN": {"cell_angstrom": [10.5, 10.5, 28.0], "elements": "O O O O O O Si O Si Si Si O O O O O Si Si Si O O O O O O Si Si Si O O O Si O O O O Si O O O O Si O O O O Si Si O O Si Si O O Si O O O O O Si Si Si Si O O O Si O O O Si O O Hf O O Hf Hf Hf O O O Hf O O O O Hf O O O Hf O O Hf O O O O Hf O Hf O O Hf O O O O O O Hf Hf Hf O Hf Hf O O O Hf Hf O Hf O O O Hf O Hf O O O O O O O O Hf Hf O O Hf O Al O Al Li Li Al Al O O O Al O O Al O O O", "tags": "010001100100101110101101100111011110100001101111011100001100000110101010222211121121122122122121222111221222211122111111122211121211212121222211111111111111111111", "positions_angstrom": [[2.609, 7.785, 8.141], [5.235, 4.627, 12.238], [5.663, 5.964, 8.357], [4.306, 8.141, 6.192], [8.296, 1.01, 6.029], [5.62, 7.005, 11.063], [9.663, 1.672, 11.361], [8.242, 5.737, 7.352], [5.286, 4.387, 8.291], [5.284, 4.59, 15.045], [10.488, 8.053, 6.306], [6.395, 3.799, 7.282], [3.361, 2.383, 12.231], [2.153, 3.563, 5.572], [5.145, 3.838, 9.765], [1.4, 9.681, 9.199], [-0.022, 3.191, 13.872], [8.825, 5.439, 5.866], [1.296, 8.093, 8.954], [3.838, 4.085, 7.629], [4.456, 1.082, 10.08], [1.416, 3.855, 13.858], [0.274, 1.742, 5.862], [7.36, 5.007, 10.73], [6.669, 0.002, 10.326], [6.728, 1.001, 6.359], [0.624, 3.317, 6.106], [3.5, 8.972, 13.143], [7.794, 7.159, 9.558], [9.67, 2.756, 10.098], [6.477, 1.127, 7.987], [5.586, 0.339, 9.128], [8.359, 0.997, 12.103], [0.397, 5.969, 12.21], [3.404, 10.162, 12.018], [6.797, 8.0, 7.376], [0.526, 3.252, 9.229], [1.538, 8.068, 5.788], [9.853, 0.628, 8.057], [2.889, 5.972, 6.117], [6.051, 10.086, 5.935], [1.422, 5.736, 11.028], [1.383, 1.849, 9.238], [4.785, 4.361, 5.212], [10.129, 2.309, 15.185], [10.538, 2.194, 12.571], [4.063, 1.085, 11.679], [0.484, 0.484, 9.242], [9.567, 6.902, 5.568], [7.972, 6.984, 12.303], [6.879, 1.073, 11.526], [7.173, 6.623, 10.964], [9.976, 4.324, 5.537], [4.895, 9.647, 8.257], [7.15, 6.618, 8.169], [6.222, 2.207, 5.375], [5.581, 1.021, 12.596], [1.384, 7.169, 10.26], [7.487, 4.775, 5.103], [0.604, 3.731, 7.661], [3.409, 4.463, 6.095], [5.507, 8.925, 6.938], [6.265, 3.812, 5.661], [6.124, 4.038, 11.041], [3.452, 7.506, 12.544], [0.049, 7.833, 7.958], [2.112, 9.183, 14.008], [2.859, 7.511, 6.557], [6.246, 3.359, 14.649], [9.984, 9.557, 5.957], [10.316, 0.329, 10.717], [9.77, 0.587, 6.45], [8.791, 3.415, 20.715], [1.798, 8.666, 20.722], [7.042, 10.08, 21.2], [3.542, 1.02, 22.729], [4.147, 1.433, 15.221], [5.578, 7.92, 15.484], [1.745, 3.576, 18.555], [5.293, 2.167, 22.303], [3.829, 4.559, 14.403], [0.344, 2.308, 17.929], [3.547, 8.711, 22.68], [7.218, 0.17, 16.931], [6.941, 0.84, 15.175], [1.795, 5.944, 20.912], [7.044, 6.271, 22.724], [-0.023, 4.624, 19.112], [7.043, 4.83, 21.199], [1.794, 3.416, 20.718], [3.262, 7.45, 18.652], [5.296, 3.413, 20.716], [3.543, 10.079, 21.204], [1.739, 5.137, 17.22], [8.793, 8.664, 20.718], [3.87, 0.759, 16.995], [0.045, 6.27, 22.727], [5.292, 0.693, 20.915], [7.044, 1.021, 22.725], [5.492, 7.074, 17.463], [9.453, 6.324, 13.404], [1.055, 4.537, 10.016], [8.792, 2.168, 22.3], [3.545, 3.462, 22.674], [2.338, 9.924, 16.805], [1.796, 7.415, 22.304], [1.794, 0.694, 20.914], [0.043, 1.022, 22.727], [3.545, 6.269, 22.725], [3.268, 2.337, 18.112], [7.354, 8.764, 15.752], [3.635, 4.684, 19.047], [0.044, 10.081, 21.203], [3.544, 4.83, 21.199], [10.296, 6.07, 17.357], [0.843, 7.97, 16.632], [5.219, 3.352, 18.492], [3.63, 6.036, 17.314], [4.975, 4.455, 16.736], [-0.012, 9.808, 19.106], [0.326, 7.268, 19.033], [5.294, 7.416, 22.3], [1.794, 2.167, 22.302], [0.043, 8.712, 22.678], [5.164, 8.643, 18.651], [3.572, 9.963, 19.073], [6.985, 4.201, 19.035], [8.794, 0.691, 20.912], [1.714, 8.794, 18.551], [5.292, 8.664, 20.716], [9.32, 8.461, 15.709], [6.971, 9.65, 18.953], [5.294, 5.942, 20.91], [5.711, 1.574, 17.759], [7.041, 8.713, 22.675], [8.348, 1.832, 17.498], [7.044, 3.464, 22.677], [3.451, 7.4, 15.82], [0.041, 3.463, 22.674], [0.043, 4.831, 21.2], [8.794, 7.416, 22.304], [8.794, 5.943, 20.913], [5.211, 9.657, 16.877], [8.821, 3.43, 18.561], [2.841, 5.206, 11.68], [5.673, 1.686, 14.424], [6.806, 2.602, 11.114], [9.925, 1.476, 16.665], [8.214, 3.799, 15.284], [0.518, 9.417, 12.884], [2.941, 3.89, 13.048], [9.4, 8.372, 19.044], [8.947, 4.579, 17.037], [9.261, 4.278, 13.737], [4.811, 9.105, 14.08], [2.167, 8.595, 15.631], [9.409, 10.316, 16.495], [9.836, 8.365, 13.819], [4.377, 6.187, 11.939], [9.64, 6.418, 15.435], [5.956, 6.061, 14.851], [8.813, 7.579, 17.629]]}, "run_times": ["melt and quench of 2 cells with the learned potential PET-MAD, 64 runs (162 atoms): 2,732 to 5,122 s each on 4 vCPUs (AMD EPYC, Intel Xeon).", "r²SCAN relaxation, 128 runs (162 atoms): 128 to 1,038 s each on 16 vCPUs (AMD EPYC, Intel Xeon).", "HSE06 single point, 4 runs (162 atoms): 562 to 957 s each on 16 vCPUs (AMD EPYC, Intel Xeon)."]}